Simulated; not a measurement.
{"formula": "K6BrCl5", "space_group": "C2/m", "property": "refractive index and optical absorption", "method": {"name": "r²SCAN+rVV10 by independent particles, moved to HSE06's gap, without excitons, local fields, phonons or spin–orbit coupling", "program": "dft", "known_error": "In our tests on 54 crystals with direct gaps over 1.2 eV, it missed the refractive index measured below the gap by 3% on average, while Abbe numbers were about a quarter too high, and absorption near the edge was often only half the measured."}, "notes": ["The onsets rest on HSE06's gap, which is too narrow in such halides, and leave out excitons, which lower a real edge and so take back part of that error. In our tests on five, that gap lay from 1.5 eV under the measured edge of absorption to 0.3 above it.", "The remaining notes are on the crystal's structure and ground state.", "The gap of a halide in r²SCAN+rVV10 is typically 25 to 35% too narrow, by our tests."], "caution": "Some of these results are doubtful; see the notes after them.", "values": {"refractive_index_at_long_wavelengths": 1.56, "electronic_permittivity": 2.43, "refractive_index_at_589_nm": 1.57, "birefringence_at_long_wavelengths": 0.0, "birefringence_at_589_nm": 0.0, "abbe_number": 48, "onset_of_direct_absorption_at_1_per_μm_eV": 6.3, "onset_above_band_gap_eV": 0.03, "onset_of_direct_absorption_at_10_per_μm_eV": 7.12, "direct_absorption_at_589_nm_per_μm": 0, "efficiency_of_an_ideal_solar_cell_0.5_μm_thick_by_direct_absorption_percent": 0.0}, "structure": {"cell": {"a": 7.701, "b": 13.336, "c": 7.697, "beta": 109.48}, "sites": [["K", "4i", 0.2565, 0, 0.7455], ["K", "8j", 0.2446, 0.3293, 0.7461], ["Br", "2a", 0, 0, 0], ["Cl", "2d", 0, 0.5, 0.5], ["Cl", "4g", 0, 0.3333, 0], ["Cl", "4h", 0, 0.1648, 0.5]], "relaxed_in": "r²SCAN+rVV10", "starting_structure": "a calculated one from the Alexandria database"}, "ground_state": {"method": "r²SCAN+rVV10", "program": "dft", "energy_above_hull_meV_per_atom": 3, "magnetic_order": "none"}, "notes_on_the_results": {"notes": ["Every transition is moved up by 0.72 eV, which makes the least direct gap 6.28 eV, as in HSE06. That is also its band gap.", "The transition across r²SCAN+rVV10's least direct gap, at Γ, is allowed: its Kane energy 2|p|²/m is 5.55 eV, as a mean over polarisations. That is summed over the 3 transitions within about 0.03 eV of the lowest.", "The polarisations' onsets lie close together: their spread, from where one reaches 1 per μm to where all do, is 0.02 eV.", "Up to 13 eV, the mean ε₂, smoothed by 0.1 eV, has peaks of 3.8 at 9.1 eV and 4.0 at 11.7 eV.", "Spin–orbit coupling, which is left out, narrows the least direct gap by 0.12 eV, and may move the onsets by as much."]}, "run_times": {"this_property": ["HSE06 single point with band energies (12 atoms, 20 k-points, bands at 3 k-points): 13 s on 16 vCPUs (AMD EPYC).", "r²SCAN+rVV10 single point with independent-particle optics (12 atoms, 60 k-points, 119 bands, k·p interpolation between the k-points): 1.8 min on 4 vCPUs (Intel Xeon).", "r²SCAN+rVV10 single point with independent-particle optics (12 atoms, 60 k-points, 1 k-point for the optics, 41 empty bands): 40 s on 4 vCPUs (Intel Xeon).", "Together these used 13 vCPU-minutes."]}}